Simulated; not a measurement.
{"material": "amorphous Sc₁O₁.₂₉N₀.₁₄ on 4H-SiC", "family": "amorphous insulators on GaN and silicon carbide", "design": {"channel": "4H-SiC", "host": "Sc", "guest": null, "share": 0.4, "nitrogen": 0.1}, "what": "one cell of amorphous Sc₁O₁.₂₉N₀.₁₄", "formula": "Sc44N6O57", "method": "Quenched from the melt with the learned potential PET-MAD, which also gave the vibrations, and relaxed with its cell in r²SCAN (our DFT code). The gap with vibrations is from one snapshot, so its difference from the gap at rest is noisy. A gap is at Γ. It passes over one filled level for every 20 anions, and up to as many empty ones that are spread over fewer than ten atoms. The number of empty levels that are passed over is 0 in r²SCAN, 0 in HSE06, and in dielectric-dependent PBE0 0 at rest and 1 in the snapshot. So those four gaps may not all end on the same level. With no empty level passed over in each, and the same filled ones, the gaps would be 3.45, 4.45, 4.92 and 4.41 eV. Our DFT code is version 0.2.0, and VASP is version 6.6.1, in our patched build r10. PET-MAD gives forces in two ways, as the gradient of its energy and by a quicker direct prediction, which needn't agree with it. This cell was quenched with the gradient, and the glasses in the method's own check against measurements with the direct forces. The optical permittivity is from r²SCAN in VASP.", "check_against_measurements": {"summary": "Barriers for holes were compared with 18 photoemission values from three groups, mostly of simple oxides on GaN. A change of insulator within one group's values was 0.63 eV off, against 1.03 eV for predicting no change, but among the metal oxides alone it was hardly better than predicting no change. Barriers for electrons failed the same check (1.6 eV off, no better than no change), and oxynitrides, the interface's own dipole and the other properties are unchecked.", "properties": {"barrier for holes": {"bar": "missed, with an error in a change of 0.63 eV, where 0.5 was allowed and predicting no change gives 1.03", "least_change_taken_as_resolved": "0.65 eV"}}, "failed": {"barrier for electrons": "an error in a change of 1.63 eV, against a bar of 0.50 and 1.60 for predicting no change"}}, "known_limit": "Against 12 measured cases on GaN and SiC, ten of this method's conduction edges were within about 0.8 eV, as often high as low. MgO's was about 3 eV too low, and that of an oxide of Al and Ti 1.5 eV too high. So a change in the barrier for electrons between insulators was no better than predicting none.", "caveats": ["By our own rule, a cell is partly crystallised if its cations' strongest Bragg peak is over half a perfect crystal's. Glassy ones have 0.15 to 0.4 of it, and some lie between.", "The hybrid's gaps of these glasses can miss those of real films by about 2 eV either way. Silica's is 9.9 eV against a measured 8.9 (Afanas'ev and Stesmans, 2000), and MgO's barriers on GaN are 2.3 eV for holes and 0.1 for electrons, against a measured 1.2 and 2.8 (Supardan and colleagues, 2019)."], "quench_ps": 14.1, "partly_crystallised": false, "density_g_cm3": 3.743, "optical_permittivity_zz": 4.606, "gap_ev": {"r2scan": 3.448, "hse06": 4.454, "dielectric_dependent_pbe0": 4.921, "dielectric_dependent_pbe0_with_vibrations": 4.606}, "cations": {"Sc": {"anions_around": 5.841, "median_bond_angstrom": 2.123}}, "largest_force_left_ev_angstrom": 0.024, "structure_from_learned_potential": {"lattice_angstrom": [[11.0, 0.0, 0.0], [0.0, 11.0, 0.0], [0.0, 0.0, 11.0]], "sites_fractional": [["Sc", 0.2099, 0.8428, 0.7783], ["Sc", 0.9609, 0.1939, 0.6396], ["Sc", 0.661, 0.121, 0.6648], ["Sc", 0.4884, 0.7678, 0.8139], ["O", 0.7754, 0.4438, 0.3486], ["Sc", 0.1145, 0.5974, 0.6128], ["Sc", 0.914, 0.19, 0.1791], ["Sc", 0.8432, 0.4266, 0.9462], ["O", 0.7183, 0.9502, 0.3565], ["O", 0.001, 0.515, 0.9893], ["O", 0.794, 0.8521, 0.6057], ["Sc", 0.4788, 0.9797, 0.996], ["O", 0.7053, 0.5535, 0.5902], ["Sc", 0.2575, 0.5712, 0.3603], ["N", 0.6463, 0.7934, 0.1134], ["O", 0.2145, 0.9776, 0.3736], ["O", 0.3212, 0.4285, 0.2612], ["O", 0.0998, 0.5081, 0.2818], ["O", 0.3315, 0.6888, 0.7299], ["Sc", 0.4211, 0.2759, 0.2858], ["Sc", 0.3799, 0.7475, 0.5566], ["Sc", 0.1125, 0.3433, 0.8865], ["O", 0.0926, 0.7372, 0.1457], ["N", 0.2905, 0.9206, 0.6176], ["O", 0.352, 0.1117, 0.0415], ["Sc", 0.7387, 0.2823, 0.4399], ["Sc", 0.8151, 0.4261, 0.6782], ["Sc", 0.6628, 0.4074, 0.2015], ["O", 0.8722, 0.9108, 0.1258], ["Sc", 0.1136, 0.1494, 0.3794], ["Sc", 0.6273, 0.8599, 0.5057], ["O", 0.7978, 0.075, 0.797], ["O", 0.2053, 0.7067, 0.4903], ["O", 0.8874, 0.3333, 0.5413], ["O", 0.3495, 0.177, 0.5749], ["O", 0.0764, 0.2201, 0.0358], ["Sc", 0.1322, 0.8774, 0.506], ["O", 0.6658, 0.717, 0.3827], ["O", 0.4131, 0.6648, 0.9811], ["Sc", 0.8779, 0.9752, 0.455], ["Sc", 0.9957, 0.6712, 0.872], ["O", 0.6269, 0.6528, 0.8473], ["O", 0.409, 0.8854, 0.1423], ["O", 0.5492, 0.561, 0.1891], ["Sc", 0.3889, 0.2713, 0.9569], ["Sc", 0.161, 0.3369, 0.1829], ["O", 0.1943, 0.4636, 0.5067], ["Sc", 0.9272, 0.9238, 0.742], ["O", 0.5467, 0.0169, 0.581], ["N", 0.5242, 0.1822, 0.8251], ["Sc", 0.7438, 0.8944, 0.9886], ["O", 0.7982, 0.1238, 0.5397], ["O", 0.17, 0.4763, 0.7561], ["O", 0.4313, 0.6091, 0.433], ["O", 0.957, 0.3157, 0.7821], ["Sc", 0.54, 0.4835, 0.5073], ["Sc", 0.3032, 0.5602, 0.8595], ["O", 0.6492, 0.0585, 0.0529], ["O", 0.0795, 0.9701, 0.8406], ["O", 0.968, 0.0563, 0.3041], ["N", 0.2456, 0.2161, 0.8208], ["Sc", 0.2622, 0.7749, 0.0743], ["Sc", 0.637, 0.0629, 0.2388], ["Sc", 0.3854, 0.0197, 0.4785], ["O", 0.3259, 0.6635, 0.2096], ["Sc", 0.0306, 0.896, 0.2169], ["Sc", 0.171, 0.0777, 0.9594], ["N", 0.0127, 0.2882, 0.2882], ["O", 0.1773, 0.7051, 0.9151], ["O", 0.593, 0.9009, 0.8752], ["O", 0.0084, 0.0084, 0.5878], ["O", 0.5603, 0.3558, 0.3784], ["Sc", 0.4936, 0.7312, 0.2722], ["O", 0.9845, 0.8403, 0.3928], ["Sc", 0.6148, 0.634, 0.0282], ["Sc", 0.9988, 0.5899, 0.1635], ["O", 0.4484, 0.4392, 0.8955], ["Sc", 0.7063, 0.1834, 0.9215], ["N", 0.2494, 0.2, 0.2682], ["Sc", 0.77, 0.8021, 0.246], ["O", 0.961, 0.5601, 0.5278], ["O", 0.8671, 0.5666, 0.7871], ["O", 0.4983, 0.3264, 0.1227], ["O", 0.814, 0.2705, 0.0396], ["Sc", 0.7399, 0.6972, 0.7174], ["O", 0.2482, 0.4141, 0.0143], ["O", 0.8702, 0.6562, 0.2622], ["Sc", 0.3066, 0.0315, 0.2107], ["O", 0.7356, 0.2088, 0.2661], ["O", 0.458, 0.852, 0.4166], ["O", 0.104, 0.2479, 0.5392], ["O", 0.4242, 0.4271, 0.6338], ["Sc", 0.2589, 0.3307, 0.6268], ["O", 0.6515, 0.3068, 0.6075], ["O", 0.5547, 0.7568, 0.6407], ["Sc", 0.5447, 0.362, 0.7603], ["O", 0.1694, 0.9577, 0.1059], ["O", 0.8567, 0.7999, 0.8631], ["Sc", 0.3652, 0.0871, 0.7345], ["O", 0.4724, 0.0915, 0.3071], ["O", 0.3456, 0.9278, 0.8733], ["O", 0.0529, 0.758, 0.7026], ["Sc", 0.8095, 0.6008, 0.4262], ["O", 0.7165, 0.3591, 0.8306], ["Sc", 0.0269, 0.4042, 0.4343], ["Sc", 0.3926, 0.5034, 0.1135], ["O", 0.7447, 0.51, 0.0676]]}, "structure_after_r2scan": {"lattice_angstrom": [[11.0, 0.103, -0.129], [0.103, 11.071, 0.06], [-0.129, 0.06, 10.837]], "sites_fractional": [["Sc", 0.2169, 0.837, 0.7794], ["Sc", 0.9712, 0.1963, 0.637], ["Sc", 0.6659, 0.1222, 0.6745], ["Sc", 0.4882, 0.7645, 0.8129], ["O", 0.7943, 0.4531, 0.3419], ["Sc", 0.1181, 0.6033, 0.6112], ["Sc", 0.9176, 0.1915, 0.1741], ["Sc", 0.8442, 0.4268, 0.9498], ["O", 0.719, 0.9535, 0.3553], ["O", 0.0104, 0.4882, 0.9993], ["O", 0.8022, 0.8447, 0.5983], ["Sc", 0.487, 0.9513, 0.015], ["O", 0.7074, 0.5541, 0.5882], ["Sc", 0.2509, 0.5733, 0.3548], ["N", 0.6307, 0.8055, 0.0944], ["O", 0.2271, 0.9915, 0.3861], ["O", 0.3194, 0.429, 0.2615], ["O", 0.0898, 0.5174, 0.2769], ["O", 0.3334, 0.6814, 0.7247], ["Sc", 0.4198, 0.2771, 0.2883], ["Sc", 0.3849, 0.7466, 0.5542], ["Sc", 0.111, 0.3408, 0.8866], ["O", 0.0189, 0.7233, 0.0872], ["N", 0.3062, 0.9216, 0.6309], ["O", 0.3526, 0.0919, 0.0369], ["Sc", 0.7444, 0.2868, 0.4466], ["Sc", 0.816, 0.4253, 0.6849], ["Sc", 0.6753, 0.4011, 0.2006], ["O", 0.8539, 0.9276, 0.1214], ["Sc", 0.1178, 0.1536, 0.3732], ["Sc", 0.6317, 0.861, 0.506], ["O", 0.7768, 0.0705, 0.8309], ["O", 0.21, 0.7105, 0.485], ["O", 0.8916, 0.3388, 0.5443], ["O", 0.3537, 0.1805, 0.5774], ["O", 0.0658, 0.2142, 0.0329], ["Sc", 0.1394, 0.8824, 0.5082], ["O", 0.6576, 0.7212, 0.3746], ["O", 0.4172, 0.6538, 0.9806], ["Sc", 0.8842, 0.982, 0.4463], ["Sc", 0.9998, 0.6662, 0.9133], ["O", 0.6288, 0.6495, 0.8483], ["O", 0.4035, 0.872, 0.1617], ["O", 0.5545, 0.5546, 0.1845], ["Sc", 0.3876, 0.2618, 0.962], ["Sc", 0.1574, 0.3484, 0.1772], ["O", 0.1919, 0.468, 0.5024], ["Sc", 0.9444, 0.906, 0.7295], ["O", 0.5601, 0.0193, 0.5802], ["N", 0.5215, 0.1897, 0.8232], ["Sc", 0.7469, 0.9143, 0.9624], ["O", 0.806, 0.1262, 0.5491], ["O", 0.1736, 0.4669, 0.7504], ["O", 0.4305, 0.6117, 0.4255], ["O", 0.952, 0.3102, 0.7851], ["Sc", 0.5427, 0.4871, 0.5044], ["Sc", 0.3067, 0.5518, 0.8529], ["O", 0.6353, 0.0638, 0.0579], ["O", 0.086, 0.962, 0.8419], ["O", 0.9737, 0.0579, 0.2953], ["N", 0.2409, 0.2077, 0.8243], ["Sc", 0.2724, 0.7737, 0.0585], ["Sc", 0.6367, 0.0758, 0.243], ["Sc", 0.3943, 0.0216, 0.4835], ["O", 0.314, 0.6585, 0.1995], ["Sc", 0.013, 0.8794, 0.2022], ["Sc", 0.1672, 0.0734, 0.964], ["N", 0.0118, 0.2941, 0.2835], ["O", 0.1797, 0.6892, 0.9077], ["O", 0.5833, 0.9071, 0.8635], ["O", 0.0146, 0.0134, 0.5848], ["O", 0.5714, 0.3618, 0.3745], ["Sc", 0.4839, 0.73, 0.2756], ["O", 0.0005, 0.8523, 0.3899], ["Sc", 0.6197, 0.6371, 0.0306], ["Sc", 0.953, 0.5737, 0.169], ["O", 0.4465, 0.4321, 0.8982], ["Sc", 0.6873, 0.1927, 0.9364], ["N", 0.2484, 0.2022, 0.2538], ["Sc", 0.7514, 0.8126, 0.2349], ["O", 0.9623, 0.567, 0.5294], ["O", 0.8705, 0.5637, 0.7989], ["O", 0.4997, 0.3172, 0.1249], ["O", 0.789, 0.2899, 0.0611], ["Sc", 0.7454, 0.6954, 0.7233], ["O", 0.252, 0.4028, 0.012], ["O", 0.8752, 0.6892, 0.2779], ["Sc", 0.3056, 0.0267, 0.2148], ["O", 0.7419, 0.2109, 0.2767], ["O", 0.4579, 0.8544, 0.4189], ["O", 0.108, 0.2527, 0.5342], ["O", 0.4241, 0.4308, 0.627], ["Sc", 0.2587, 0.3362, 0.6237], ["O", 0.6561, 0.3091, 0.6112], ["O", 0.5594, 0.7551, 0.6394], ["Sc", 0.5427, 0.3646, 0.7598], ["O", 0.1648, 0.9386, 0.1131], ["O", 0.8573, 0.8008, 0.856], ["Sc", 0.3676, 0.0918, 0.7365], ["O", 0.4709, 0.094, 0.3104], ["O", 0.3445, 0.8823, 0.9069], ["O", 0.0647, 0.7739, 0.6814], ["Sc", 0.808, 0.6107, 0.4292], ["O", 0.7123, 0.3658, 0.8367], ["Sc", 0.0226, 0.4107, 0.4309], ["Sc", 0.3968, 0.4989, 0.1094], ["O", 0.7734, 0.5319, 0.0806]]}, "run_times": ["r²SCAN and HSE06 on the channel's crystal in our DFT code (8 atoms): 8 s on 16 vCPUs (Intel Xeon).", "melt and quench of the insulator on the channel with PET-MAD, 10 runs (279 atoms): 700 to 2,378 s each on 16 vCPUs (AMD EPYC, Intel Xeon).", "r²SCAN relaxation of the stack in our DFT code, 10 runs (375 atoms): 166 to 859 s each on 16 vCPUs (AMD EPYC, Intel Xeon).", "melt, quench and vibrations of the glass with PET-MAD, on its energy's gradient, 6 runs (107 atoms): 2,991 to 4,789 s each on 4 vCPUs (AMD EPYC).", "r²SCAN relaxation of the glass in our DFT code, 6 runs (107 atoms): 149 to 299 s each on 16 vCPUs (AMD EPYC, Intel Xeon).", "levels of the glass in our DFT code, once with HSE06 and twice with dielectric-dependent PBE0, 6 runs (107 atoms): 268 to 497 s each on 16 vCPUs (AMD EPYC, Intel Xeon)."]}